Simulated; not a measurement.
{"material": "Sn(100) on ZrC(001) (rock salt structure)", "family": "metal films on conducting carbides and nitrides", "design": {"metal": "Sn(100)", "substrate": "ZrC(001)"}, "interface": "Sn(100) on ZrC(001) (rock salt structure)", "metal_structure": "β-tin", "model": "A clean film on a clean face, at 0 K. It is strained to a common cell with at least six of its atoms to a layer, and never to a smaller one or a multiple of that, even where the two lattices match, so it usually meets the face at many different sites. The work of adhesion is the work to part them, or twice the metal's surface energy if that is less. The contact angle follows from it by the Young–Dupré equation.", "method": "r²SCAN+rVV10 with PAW at 450 eV, in the DFT code. The learned potential PET-MAD searched for the face's reconstruction and the film's placing, and DFT relaxed the lowest that it found, with the ceramic's lower half held and the film's outer layers rigid. There is no dipole correction. Each material's crystal and surface energy, and an insulator's band edges, were calculated once beforehand, and aren't among this design's timed runs.", "check_against_measurements": {"summary": "The work of adhesion was compared with published wetting, mostly read at second hand (Samsonov 1980, Xiao 1996, Nicholas 1998, Frage 2002, and others). Nearly all is of liquid drops, whose works were divided by 0.78, the median ratio of the liquids' measured tensions to the calculated surface energies. Only six pairs on these crystals were scored, too few for a verdict. Changes between Ag, Cu, Co and Ni on TiN were 0.89 J/m² off, against 1.68 for predicting none. The one change of substrate was 2.7 J/m² off, against a single doubtful angle for Co on ZrN, so the least change is supported only for a change of metal. On TiN and TiC, Ag, Cu, Co and Sn came out 0.5 to 1.2 J/m² too high. Pairs that reacted in the laboratory or were disputed were left out, though some are allowed here, such as Co on TiC. The angle was not scored, and the height is unchecked. Those six are all on the rock salt structure. Two that were found later, Cu on Mo₂C and Ag on Ti₂SnC, were missed by 0.1 and 0.2 J/m². The second was calculated to wet fully, so its value is just twice silver's surface energy. The other structures are unchecked, as are films of Sb, Bi and compounds.", "properties": {"work of adhesion": {"bar": "missed, with an error in a change of 1.30 J/m² where at most 0.45 was allowed, on 4 independent changes where 8 were needed", "least_change_taken_as_resolved": "1.5 J/m²"}}}, "caution": "Some of these results are doubtful; see the notes after them.", "work_of_adhesion_J_per_m2": 1.19, "work_to_part_J_per_m2": 1.47, "work_to_part_before_sides_relax_J_per_m2": 2.15, "work_to_part_by_PET_MAD_J_per_m2": 1.36, "given_back_as_sides_relax_J_per_m2": {"film": 0.67, "ceramic": 0.02}, "contact_angle_degrees": 0, "metal_surface_energy_J_per_m2": 0.59, "ceramic_surface_energy_mean_of_both_faces_J_per_m2": 2.0, "first_layer_above_highest_ceramic_atom_angstrom": 2.51, "first_layer_to_nearest_ceramic_atom": {"Sn–Zr": {"least_angstrom": 3.09, "mean_angstrom": 3.32, "film_atoms": 12, "film_atoms_near_the_least": 10, "near_means_within_angstrom": 0.35}, "Sn–C": {"least_angstrom": 2.28, "mean_angstrom": 2.66, "film_atoms": 12, "film_atoms_near_the_least": 10, "near_means_within_angstrom": 0.35}}, "in_the_top_angstrom_of_a_cell_of_the_bare_face": "1 C and 1 Zr", "area_angstrom2": 110.6, "film_principal_strains": [0.0291, -0.0324], "angle_as_laid_between_film_shortest_in_plane_bond_and_face_shortest_repeat_degrees": 13.4, "k_mesh": [4, 2, 1], "structure_relaxed_by_PET_MAD": {"cell_angstrom": [[-6.651, 0.0, 0.0], [-3.326, -16.628, 0.0], [0.0, 0.0, 29.745]], "elements": ["Zr", "Zr", "Zr", "Zr", "Zr", "Zr", "Zr", "Zr", "Zr", "Zr", "C", "C", "C", "C", "C", "C", "C", "C", "C", "C", "Zr", "Zr", "Zr", "Zr", "Zr", "Zr", "Zr", "Zr", "Zr", "Zr", "C", "C", "C", "C", "C", "C", "C", "C", "C", "C", "Zr", "Zr", "Zr", "Zr", "Zr", "Zr", "Zr", "Zr", "Zr", "Zr", "C", "C", "C", "C", "C", "C", "C", "C", "C", "C", "Zr", "Zr", "Zr", "Zr", "Zr", "Zr", "Zr", "Zr", "Zr", "Zr", "C", "C", "C", "C", "C", "C", "C", "C", "C", "C", "Sn", "Sn", "Sn", "Sn", "Sn", "Sn", "Sn", "Sn", "Sn", "Sn", "Sn", "Sn", "Sn", "Sn", "Sn", "Sn", "Sn", "Sn", "Sn", "Sn", "Sn", "Sn", "Sn", "Sn", "Sn", "Sn", "Sn", "Sn", "Sn", "Sn", "Sn", "Sn", "Sn", "Sn", "Sn", "Sn", "Sn", "Sn", "Sn", "Sn", "Sn", "Sn", "Sn", "Sn", "Sn", "Sn", "Sn", "Sn"], "positions_angstrom": [[-4.988, -11.639, 5.564], [-4.988, -8.314, 5.564], [-4.988, -4.988, 5.564], [-4.988, -1.663, 5.564], [-8.314, -11.639, 5.564], [-1.663, -8.314, 5.564], [-1.663, -4.988, 5.564], [-1.663, -1.663, 5.564], [-4.988, -14.965, 5.564], [-8.314, -14.965, 5.564], [-6.651, -13.303, 5.5], [-6.651, -9.978, 5.5], [-6.651, -6.652, 5.5], [-6.651, -3.326, 5.5], [-3.325, -13.303, 5.5], [-3.325, -9.978, 5.5], [-3.325, -6.652, 5.5], [-3.325, -3.326, 5.5], [-3.325, -0.001, 5.5], [-6.651, -0.001, 5.5], [-6.651, -13.302, 7.834], [-6.651, -9.977, 7.834], [-6.651, -6.651, 7.834], [-6.651, -3.326, 7.834], [-3.326, -13.302, 7.834], [-3.326, -9.977, 7.834], [-3.326, -6.651, 7.834], [-3.326, -3.326, 7.834], [-3.326, 0.0, 7.834], [0.0, 0.0, 7.834], [-4.988, -11.639, 7.834], [-4.988, -8.314, 7.834], [-4.988, -4.988, 7.834], [-4.988, -1.663, 7.834], [-8.314, -11.639, 7.834], [-1.663, -8.314, 7.834], [-1.663, -4.988, 7.834], [-1.663, -1.663, 7.834], [-4.988, -14.965, 7.834], [-8.314, -14.965, 7.834], [-4.986, -11.638, 10.159], [-4.983, -8.325, 10.151], [-4.986, -4.99, 10.163], [-4.987, -1.657, 10.163], [-8.31, -11.638, 10.157], [-1.66, -8.325, 10.149], [-1.656, -4.991, 10.163], [-1.656, -1.658, 10.162], [-4.982, -14.95, 10.151], [-8.312, -14.95, 10.15], [-6.648, -13.3, 10.206], [-6.648, -9.982, 10.206], [-6.646, -6.657, 10.204], [-6.648, -3.328, 10.247], [-3.322, -13.301, 10.205], [-3.323, -9.982, 10.205], [-3.322, -6.657, 10.209], [-3.322, -3.327, 10.245], [-3.321, 0.003, 10.2], [0.003, 0.002, 10.213], [-6.645, -13.292, 12.443], [-6.645, -9.986, 12.442], [-6.641, -6.699, 12.414], [-6.646, -3.322, 12.476], [-3.319, -13.292, 12.441], [-3.319, -9.986, 12.442], [-3.317, -6.692, 12.423], [-3.319, -3.322, 12.454], [-3.315, 0.051, 12.402], [-6.644, 0.039, 12.431], [-4.985, -11.64, 12.494], [-4.98, -8.336, 12.507], [-4.98, -4.99, 12.529], [-4.986, -1.65, 12.524], [-8.31, -11.639, 12.495], [-1.655, -8.337, 12.494], [-1.659, -4.994, 12.524], [-1.655, -1.654, 12.53], [-4.98, -14.943, 12.503], [-8.306, -14.941, 12.494], [-8.305, -8.481, 14.865], [-8.246, -5.416, 14.747], [-11.642, -11.651, 14.816], [-8.156, -17.874, 14.764], [-11.608, -14.838, 14.868], [-13.255, -20.319, 16.558], [-8.309, -11.647, 14.824], [-11.628, -8.476, 14.873], [-8.318, -14.82, 14.867], [-9.936, -19.779, 15.982], [-11.795, -17.908, 14.795], [-8.346, -22.026, 14.77], [-11.166, -9.135, 18.321], [-6.191, -6.346, 18.435], [-9.5, -11.759, 18.346], [-12.874, -17.083, 18.324], [-7.957, -14.539, 18.238], [-11.059, -20.475, 18.612], [-8.078, -8.612, 18.206], [-13.223, -22.795, 18.388], [-13.176, -11.387, 18.378], [-9.948, -16.744, 18.446], [-11.543, -14.0, 18.318], [-14.991, -19.203, 18.649], [-7.81, -9.134, 21.312], [-9.473, -6.363, 21.312], [-12.798, -11.906, 21.312], [-9.473, -17.448, 21.312], [-11.135, -14.677, 21.312], [-14.461, -20.219, 21.312], [-9.888, -11.213, 21.312], [-11.551, -8.442, 21.312], [-8.226, -13.984, 21.312], [-11.551, -19.527, 21.312], [-13.214, -16.755, 21.312], [-9.888, -22.298, 21.312], [-11.135, -9.134, 24.245], [-6.147, -6.363, 24.245], [-9.473, -11.906, 24.245], [-12.798, -17.448, 24.245], [-7.81, -14.677, 24.245], [-11.135, -20.219, 24.245], [-8.226, -8.442, 24.245], [-13.214, -22.298, 24.245], [-13.214, -11.213, 24.245], [-9.888, -16.755, 24.245], [-11.551, -13.984, 24.245], [-14.877, -19.527, 24.245]]}, "structure_relaxed_by_DFT": {"cell_angstrom": [[-6.651, 0.0, 0.0], [-3.326, -16.628, 0.0], [0.0, 0.0, 29.745]], "elements": ["Zr", "Zr", "Zr", "Zr", "Zr", "Zr", "Zr", "Zr", "Zr", "Zr", "C", "C", "C", "C", "C", "C", "C", "C", "C", "C", "Zr", "Zr", "Zr", "Zr", "Zr", "Zr", "Zr", "Zr", "Zr", "Zr", "C", "C", "C", "C", "C", "C", "C", "C", "C", "C", "Zr", "Zr", "Zr", "Zr", "Zr", "Zr", "Zr", "Zr", "Zr", "Zr", "C", "C", "C", "C", "C", "C", "C", "C", "C", "C", "Zr", "Zr", "Zr", "Zr", "Zr", "Zr", "Zr", "Zr", "Zr", "Zr", "C", "C", "C", "C", "C", "C", "C", "C", "C", "C", "Sn", "Sn", "Sn", "Sn", "Sn", "Sn", "Sn", "Sn", "Sn", "Sn", "Sn", "Sn", "Sn", "Sn", "Sn", "Sn", "Sn", "Sn", "Sn", "Sn", "Sn", "Sn", "Sn", "Sn", "Sn", "Sn", "Sn", "Sn", "Sn", "Sn", "Sn", "Sn", "Sn", "Sn", "Sn", "Sn", "Sn", "Sn", "Sn", "Sn", "Sn", "Sn", "Sn", "Sn", "Sn", "Sn", "Sn", "Sn"], "positions_angstrom": [[-4.988, -11.639, 5.564], [-4.988, -8.314, 5.564], [-4.988, -4.988, 5.564], [-4.988, -1.663, 5.564], [-8.314, -11.639, 5.564], [-1.663, -8.314, 5.564], [-1.663, -4.988, 5.564], [-1.663, -1.663, 5.564], [-4.988, -14.965, 5.564], [-8.314, -14.965, 5.564], [-6.651, -13.303, 5.5], [-6.651, -9.978, 5.5], [-6.651, -6.652, 5.5], [-6.651, -3.326, 5.5], [-3.325, -13.303, 5.5], [-3.325, -9.978, 5.5], [-3.325, -6.652, 5.5], [-3.325, -3.326, 5.5], [-3.325, -0.001, 5.5], [-6.651, -0.001, 5.5], [-6.651, -13.302, 7.834], [-6.651, -9.977, 7.834], [-6.651, -6.651, 7.834], [-6.651, -3.326, 7.834], [-3.326, -13.302, 7.834], [-3.326, -9.977, 7.834], [-3.326, -6.651, 7.834], [-3.326, -3.326, 7.834], [-3.326, 0.0, 7.834], [0.0, 0.0, 7.834], [-4.988, -11.639, 7.834], [-4.988, -8.314, 7.834], [-4.988, -4.988, 7.834], [-4.988, -1.663, 7.834], [-8.314, -11.639, 7.834], [-1.663, -8.314, 7.834], [-1.663, -4.988, 7.834], [-1.663, -1.663, 7.834], [-4.988, -14.965, 7.834], [-8.314, -14.965, 7.834], [-4.988, -11.639, 10.161], [-4.987, -8.324, 10.154], [-4.986, -4.99, 10.168], [-4.987, -1.659, 10.169], [-8.313, -11.639, 10.16], [-1.661, -8.324, 10.155], [-1.661, -4.99, 10.169], [-1.661, -1.659, 10.167], [-4.984, -14.953, 10.155], [-8.314, -14.954, 10.156], [-6.649, -13.299, 10.195], [-6.65, -9.977, 10.193], [-6.648, -6.648, 10.197], [-6.65, -3.324, 10.237], [-3.324, -13.299, 10.194], [-3.325, -9.976, 10.195], [-3.325, -6.648, 10.196], [-3.324, -3.324, 10.24], [-3.322, 0.0, 10.193], [0.001, 0.0, 10.201], [-6.65, -13.291, 12.454], [-6.65, -9.987, 12.446], [-6.646, -6.692, 12.426], [-6.65, -3.323, 12.482], [-3.322, -13.29, 12.448], [-3.323, -9.985, 12.452], [-3.323, -6.689, 12.424], [-3.322, -3.322, 12.473], [-3.318, 0.045, 12.415], [-6.648, 0.036, 12.436], [-4.988, -11.637, 12.487], [-4.985, -8.33, 12.499], [-4.988, -4.987, 12.541], [-4.986, -1.65, 12.53], [-8.314, -11.637, 12.488], [-1.66, -8.33, 12.486], [-1.66, -4.992, 12.531], [-1.652, -1.658, 12.547], [-4.985, -14.945, 12.497], [-8.308, -14.944, 12.488], [-8.289, -8.471, 14.826], [-8.317, -5.414, 14.768], [-11.654, -11.642, 14.796], [-8.188, -17.858, 14.768], [-11.603, -14.815, 14.844], [-13.242, -20.124, 16.549], [-8.316, -11.636, 14.801], [-11.642, -8.469, 14.848], [-8.347, -14.816, 14.833], [-9.915, -19.875, 15.998], [-11.752, -17.874, 14.826], [-8.274, -22.047, 14.795], [-11.072, -9.274, 18.306], [-6.119, -6.453, 18.372], [-9.473, -11.876, 18.244], [-12.932, -17.133, 18.223], [-7.916, -14.637, 18.123], [-11.08, -20.638, 18.608], [-8.117, -8.579, 18.097], [-13.214, -22.781, 18.268], [-13.238, -11.314, 18.285], [-10.067, -16.63, 18.412], [-11.638, -13.898, 18.272], [-15.143, -19.136, 18.614], [-7.841, -9.14, 21.274], [-9.504, -6.369, 21.274], [-12.829, -11.911, 21.274], [-9.504, -17.454, 21.274], [-11.166, -14.683, 21.274], [-14.492, -20.225, 21.274], [-9.919, -11.219, 21.274], [-11.582, -8.447, 21.274], [-8.256, -13.99, 21.274], [-11.582, -19.532, 21.274], [-13.245, -16.761, 21.274], [-9.919, -22.304, 21.274], [-11.166, -9.14, 24.208], [-6.178, -6.369, 24.208], [-9.504, -11.912, 24.208], [-12.829, -17.454, 24.208], [-7.841, -14.683, 24.208], [-11.166, -20.225, 24.208], [-8.256, -8.447, 24.208], [-13.245, -22.304, 24.208], [-13.245, -11.219, 24.208], [-9.919, -16.761, 24.208], [-11.582, -13.99, 24.208], [-14.908, -19.532, 24.208]]}, "work_of_adhesion_is_capped": "The calculated work to part is larger than the metal's own work of cohesion, so the work of adhesion is the latter. The work to part is the interface's, and a margin of under about 0.1 J/m² doesn't settle which would break first.", "notes_on_the_results": {"warnings": ["The first layer's atoms have moved sideways against one another by 1.0 Å in rms, so that layer has turned or rearranged under the rest of the film, and the results are for that structure. In PET-MAD this placing takes 1.36 J/m² to part, against a median of 1.32 for all 16.", "The first layer has been pulled out of shape. For 1 of its 12 Sn, the nearest atom of the film's other layers is 4.01 Å away, against 3.04 Å as it was laid. Parting the film just behind that layer wasn't calculated."]}, "run_times": ["search of a film's placings with PET-MAD (128 atoms): 138 s on 16 vCPUs (AMD EPYC).", "r²SCAN+rVV10 relaxation of a slab, 6 runs (48 to 128 atoms): 65 to 1,281 s each on 16 vCPUs (AMD EPYC, Intel Xeon)."]}